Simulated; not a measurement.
{"material": "amorphous Ge₂₆Se₄₃Te₃₁", "nominal_atomic_percent": {"Ge": 26.0, "Se": 43.0, "Te": 31.0}, "how_its_cells_were_made": "A learned potential (a NEP) cooled 6 melts of about 100 atoms (starting temperature 1200 K) at 0.7 K/ps, under 0.3 GPa, and another, PET-MAD, annealed them. VASP, in r²SCAN+rVV10 without spin, then relaxed each glass's atoms and volume at 0 K. The melts were cooled under a load, which was chosen to bring six trial glasses near their measured densities. So fast a quench leaves more disorder than a real glass has, and the composition may really crystallise or unmix.", "cells": 6, "density": {"method": "The volume that VASP's r²SCAN+rVV10 gave after the learned potential's quench.", "known_error": "It was about 4% under the measured density in 32 chalcogenide glasses and films.", "g_per_cm3": 4.66}, "thermal_conductivity": {"method": "Calculated by the harmonic theory of Allen and Feldman, in r²SCAN+rVV10 without spin, by our plane-wave PAW DFT code. That relaxed each cell's atoms again at its volume, to 0.003 eV/Å, and found its force constants by perturbation theory, at 300 eV and Γ. They were interpolated to 4×4×4 wavevectors, with the long-ranged forces of the Born charges. A mode's diffusivity sums its couplings to the others by the heat flux, and we gave that sum's delta function a Gaussian's standard deviation of 0.34 to 0.35 meV, which is four spacings of the lower half of the modes. The modes have Bose–Einstein statistics, and the structure is frozen at every temperature. Anharmonicity, the long free paths of sound waves, any electrons' heat and a film's interfaces are left out.", "known_error": "It usually reads low, and it failed its check on changes. For about 35 chalcogenide glasses and films at room temperature, it gave a median of about 0.75 of the measured value, and 0.6 to 1.15 for eight in ten. Most bulk selenides read about 0.7, as did Ge₂Sb₂Te₅, the best-measured film, while one laboratory's films and two Te-rich glasses mostly read high. It followed the changes among bulk Ge–Ga–Se glasses, but among like tellurides it did worse than assuming none. Other temperatures are unchecked, and many such glasses soften or crystallise below 600 K.", "numerical_tests": "In tests on about ten chalcogenide cells, another k-point moved the value at 300 K by up to 4%, and the recommended 500 eV by about 1% at most. Leaving out the Born charges' forces lowered it by 2 to 6%. VASP's force constants, with our own sum, gave 7% more in one cell. Twice the atoms moved GeSe₂'s by −1 ± 3%.", "cautions": ["Some of these results are doubtful; see the notes after them."], "at_300_k_w_per_m_k": 0.128, "its_standard_error_over_the_cells": 0.004, "by_cell_at_300_k_w_per_m_k": {"1": 0.118, "2": 0.127, "3": 0.131, "4": 0.119, "5": 0.13, "6": 0.144}, "thermal_diffusivity_at_300_k_mm2_per_s": 0.107, "by_temperature_w_per_m_k": {"100 K": 0.118, "150 K": 0.123, "200 K": 0.126, "250 K": 0.127, "300 K": 0.128, "400 K": 0.129, "500 K": 0.129, "600 K": 0.129}, "notes_on_the_results": {"cautions": ["In cell 6, some interpolated modes away from Γ are imaginary, and are left out."]}}, "minimum_thermal_conductivity": {"method": "Cahill and Pohl's formula, for comparison, with the speeds of sound from Voigt's averages of VASP's r²SCAN+rVV10 elastic constants. For those a learned potential proposed how the ions follow a strain.", "known_error": "It reads high. For about 35 chalcogenides, the value at 300 K was a median 1.3 times the measured one, and 1.1 to 2.1 for eight in ten. Such cells' Young's moduli average about 14% under the measured ones, so the speeds are probably a little low.", "longitudinal_and_transverse_speeds_km_per_s": [2.16, 1.18], "at_300_k_w_per_m_k": 0.24, "at_high_temperature_w_per_m_k": 0.24}, "thermodynamics": {"method": "Our harmonic sums over the same r²SCAN+rVV10 modes of our DFT code, at constant volume.", "known_error": "They weren't checked against measurements. They leave out anharmonicity, expansion, the glass transition and the configurational entropy.", "heat_capacity_j_per_g_k": {"100 K": 0.194, "150 K": 0.227, "200 K": 0.243, "250 K": 0.252, "300 K": 0.257, "400 K": 0.263, "500 K": 0.265, "600 K": 0.267}, "vibrational_entropy_at_300_k_j_per_k_and_mole_of_atoms": 43.3, "zero_point_energy_mev_per_atom": 25.1}, "vibrations": {"method": "Our sums over the same harmonic r²SCAN+rVV10 modes and Allen–Feldman diffusivities of our DFT code, with the cells pooled. A participation ratio is 1 where all atoms share a mode's energy equally.", "known_error": "They weren't checked against measurements. In four cells of various glasses, VASP's wavenumbers agreed within about 5 cm⁻¹ (root mean square). So small a cell describes the lowest band poorly, and overstates a localised mode's participation ratio.", "columns": ["per cent of the modes", "their mean diffusivity in mm²/s", "per cent of the conductivity at 300 K", "their mean participation ratio at Γ", "per cent of the infrared intensity at Γ, by the Born charges of every cell"], "by_wavenumber_per_cm": {"0 to 20": [3.1, 0.446, 13.8, 0.34, 0.2], "20 to 40": [10.1, 0.259, 25.8, 0.41, 1.2], "40 to 60": [12.0, 0.187, 21.9, 0.43, 2.0], "60 to 80": [12.6, 0.138, 16.9, 0.43, 3.5], "80 to 100": [10.6, 0.096, 9.8, 0.38, 4.0], "100 to 120": [6.9, 0.062, 4.1, 0.29, 4.0], "120 to 140": [3.4, 0.027, 0.9, 0.19, 1.9], "140 to 160": [3.5, 0.013, 0.4, 0.1, 2.2], "160 to 180": [5.0, 0.012, 0.6, 0.11, 3.0], "180 to 200": [4.7, 0.011, 0.5, 0.08, 4.4], "200 to 220": [4.6, 0.012, 0.5, 0.08, 6.5], "220 to 240": [4.8, 0.014, 0.6, 0.09, 13.8], "240 to 260": [5.6, 0.038, 1.9, 0.14, 24.6], "260 to 280": [4.8, 0.029, 1.2, 0.13, 14.5], "280 to 300": [4.8, 0.019, 0.8, 0.12, 7.6], "300 to 320": [3.3, 0.015, 0.4, 0.09, 6.3], "320 to 340": [0.2, 0.002, 0.0, 0.06, 0.2]}}, "dielectric_response": {"method": "Perturbation theory in r²SCAN+rVV10 by our DFT code, on one shifted k-point, with the ions' part from the harmonic modes at Γ. One soft mode can dominate that part in a cell, so these are medians over every cell.", "known_error": "These weren't checked against measurements, and defect levels in a quenched cell's gap can inflate them. In 99 chalcogenide cells the electronic constant was a median 6% above that of a method in VASP, and the static one 9%. In every cell, the program warned that the k-points may be too few for this response.", "electronic_dielectric_constant": 8.8, "static_dielectric_constant": 12.9, "mean_born_charges_e": {"Ge": 2.38, "Se": -1.34, "Te": -0.14}}, "run_times": ["r²SCAN+rVV10 relaxation, perturbation theory with a field and Allen–Feldman sums in our DFT code, 6 runs (100 atoms): 1,256 to 3,488 s each on 16 vCPUs (AMD EPYC)."]}